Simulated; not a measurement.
{"formula": "Nb2Ru5Ir", "space_group": "Pbam", "property": "Mössbauer parameters", "of": {"nucleus": "193Ir"}, "method": {"name": "r²SCAN", "program": "dft", "known_error": "These runs use's own PAW data, which differ from the ground state's."}, "notes": ["Spin–orbit coupling is left out, which can move the gradients at and beside Ir. In our tests it moved some heavy elements' by next to nothing, and Bi's in Bi₂Se₃ by over half."], "values": {"sites": {"Ir": {"isomer_shift_mm_per_s": 1.31, "quadrupole_splitting_mm_per_s": -0.69, "Vzz_1e21_V_per_m2": -4.41, "asymmetry": 0.32, "Vzz_axis": "at 53° to its shortest bond (to Ru)"}}}, "structure": {"cell": {"a": 5.478, "b": 10.962, "c": 3.878}, "sites": [["Nb", "4g", 0.2485, 0.1266, 0], ["Ru", "2b", 0, 0, 0.5], ["Ru", "4g", 0.2482, 0.8749, 0], ["Ru", "4h", 0.0008, 0.2512, 0.5], ["Ir", "2d", 0, 0.5, 0.5]], "relaxed_in": "r²SCAN", "starting_structure": "a calculated one from the Alexandria database"}, "ground_state": {"method": "r²SCAN", "program": "dft", "energy_above_hull_meV_per_atom": 27, "magnetic_order": "none"}, "notes_on_the_results": {"notes": ["The parameters are for atoms at rest. Velocities are for the γ ray of 73 keV. The splitting has the sign of eQVzz, for the ground level's tabulated quadrupole moment Q of +751 mb (Stone, IAEA, INDC(NDS)-0833, 2021).", "At Ir, a coarser mesh of k-points changes the quadrupole splitting by 0.05 mm/s.", "By Löwdin's projections in the DFT code, Ir's d orbitals hold 7.86 electrons, and dxy + dx²−y² − (dxz + dyz)/2 − dz² is +0.05, with z along the axis of Vzz. These counts move charge from anions to cations, so they compare only between sites with like neighbours, and to about 0.03 electron. A positive imbalance makes Vzz more positive, but uneven p orbitals, which aren't counted, often outweigh it.", "The isomer shift is against Ir metal, from the density at the nucleus by a straight line that is fitted to the measured shifts of 7 sites. So few sites make the known error itself unsure, and five of them are complex ions, which we calculated in salts of our own choice."]}, "run_times": {"this_property": ["r²SCAN single point with electric field gradients (16 atoms, 800 k-points): 2.6 min on 4 vCPUs (Intel Xeon).", "r²SCAN single point with electric field gradients on a coarser k-mesh as a check (16 atoms, 420 k-points): 2.0 min on 4 vCPUs (Intel Xeon).", "r²SCAN single point (16 atoms, 420 k-points): 32 s on 16 vCPUs (Intel Xeon).", "Together these used 27 vCPU-minutes."]}}